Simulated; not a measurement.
{"formula": "Sb2S3", "space_group": "Pnma", "property": "optical phonons", "units": {"highest phonon at Γ without LO–TO splitting": "cm⁻¹", "highest phonon at Γ with LO–TO splitting": "cm⁻¹", "TO phonon at Γ": "cm⁻¹", "LO phonon at Γ": "cm⁻¹"}, "notes": ["The starting structure is a measured one from the Crystallography Open Database, with 20 atoms in the primitive cell.", "A method without structure_from relaxed the crystal itself. Its time sums all of its runs on this crystal, with any search of magnetic orders. A method with structure_from starts from that ground state, whose runs its time leaves out, and so does one with relaxed_again_from, which then relaxes the crystal by its own method. Runs on elements and free atoms, which many crystals share, are mostly left out too. Machines differ, so like runs' times can differ severalfold. K-points are counted before symmetry."], "notes_on_several_methods": [{"methods": ["B3LYP", "HSE06", "HSE06+D3", "HSEsol", "PBE0", "r²SCAN0", "r²SCANh"], "note": "The force constants come from a coarser k-mesh than usual, and are corrected by the change that r²SCAN shows between the two."}], "caution": "Some of these results are doubtful; see the notes after them.", "calculated": {"learned potentials": [{"method": "PET-MAD, harmonic, on a structure that the potential relaxed and DFT didn't", "program": "the learned potential PET-MAD", "relaxed_again_from": "r²SCAN+rVV10", "calculation": "harmonic phonons in a learned potential", "notes": ["PET-MAD learned no dispersion forces, so the low modes that move whole layers, chains or molecules are unsure."], "values": {"highest phonon at Γ without LO–TO splitting": 335}, "vCPU_hours": 0.056, "longest_run": "phonopy, phonon spectrum and thermal properties from given force constants (20 atoms): 2 s on 4 vCPUs (Intel Xeon)"}, {"method": "PET-OMAD, harmonic, on a structure that the potential relaxed and DFT didn't", "program": "the learned potential PET-OMAD", "relaxed_again_from": "r²SCAN+rVV10", "calculation": "harmonic phonons in a learned potential", "notes": ["PET-OMAD learned no dispersion forces, so the low modes that move whole layers, chains or molecules are unsure."], "values": {"highest phonon at Γ without LO–TO splitting": 318}, "vCPU_hours": 0.066, "longest_run": "phonopy, phonon spectrum and thermal properties from given force constants (20 atoms): 2 s on 4 vCPUs (Intel Xeon)"}, {"method": "PET-OMat, harmonic, on a structure that the potential relaxed and DFT didn't", "program": "the learned potential PET-OMat", "relaxed_again_from": "r²SCAN+rVV10", "calculation": "harmonic phonons in a learned potential", "notes": ["PET-OMat learned no dispersion forces, so the low modes that move whole layers, chains or molecules are unsure."], "caution": "Some of these results are doubtful; see the notes after them.", "values": {"highest phonon at Γ without LO–TO splitting": 331}, "vCPU_hours": 0.067, "longest_run": "phonopy, phonon spectrum and thermal properties from given force constants (20 atoms): 2 s on 4 vCPUs (Intel Xeon)", "notes_on_the_results": {"notes": ["The mode of 9 cm⁻¹ at q = (1/2, 0, 0) is within the calculation's noise of zero, and so might be imaginary."]}}], "the local density approximation": [{"method": "LDA", "program": "our DFT code", "structure_from": "LDA", "calculation": "lattice dynamics at Γ", "values": {"highest phonon at Γ without LO–TO splitting": 323}, "vCPU_hours": 11, "longest_run": "Our DFT code, LDA DFPT Γ-point phonons with their ground state (20 atoms, 224 k-points): 21 min on 16 vCPUs (Intel Xeon)"}, {"method": "LDA", "program": "our DFT code", "structure_from": "LDA", "calculation": "the dielectric response", "qualified_as": {"TO phonon at Γ": "the highest polar mode's", "LO phonon at Γ": "the highest of several in any direction"}, "caution": "Some of these results are doubtful; see the notes after them.", "values": {"highest phonon at Γ with LO–TO splitting": 323, "TO phonon at Γ": 323, "LO phonon at Γ": 323}, "vCPU_hours": 5.2, "longest_run": "Our DFT code, LDA DFPT Γ-point phonons, permittivity and Born charges with their ground state (20 atoms, 48 k-points, 256-point k-mesh for the field's response in a reduced basis): 11 min on 16 vCPUs (Intel Xeon)", "notes_on_the_results": {"notes": ["In LDA, whose gaps are usually too narrow, the least direct gap is only 1.09 eV, so ε∞, which screens the LO–TO splitting, may be too large."]}}], "GGAs": [{"method": "AM05", "program": "VASP 6.6.1", "structure_from": "AM05", "calculation": "lattice dynamics at Γ", "caution": "Some of these results are doubtful; see the notes after them.", "values": {"highest phonon at Γ without LO–TO splitting": 332}}, {"method": "BLYP", "program": "our DFT code", "structure_from": "BLYP", "calculation": "lattice dynamics at Γ", "caution": "Some of these results are doubtful; see the notes after them.", "values": {"highest phonon at Γ without LO–TO splitting": 327}, "vCPU_hours": 10.0, "longest_run": "Our DFT code, BLYP DFPT Γ-point phonons with their ground state (20 atoms, 162 k-points): 26 min on 16 vCPUs (AMD EPYC)"}, {"method": "BLYP", "program": "our DFT code", "structure_from": "BLYP", "calculation": "the dielectric response", "qualified_as": {"TO phonon at Γ": "the highest polar mode's", "LO phonon at Γ": "the highest of several in any direction"}, "caution": "Some of these results are doubtful; see the notes after them.", "values": {"highest phonon at Γ with LO–TO splitting": 329, "TO phonon at Γ": 327, "LO phonon at Γ": 329}, "vCPU_hours": 5.3, "longest_run": "Our DFT code, BLYP DFPT Γ-point phonons, permittivity and Born charges with their ground state (20 atoms, 40 k-points, 336-point k-mesh for the field's response in a reduced basis): 20 min on 16 vCPUs (Intel Xeon)", "notes_on_the_results": {"notes": ["In BLYP, whose gaps are usually too narrow, the least direct gap is only 1.39 eV, so ε∞, which screens the LO–TO splitting, may be too large."]}}, {"method": "PBE", "program": "our DFT code", "structure_from": "PBE", "calculation": "the dielectric response", "qualified_as": {"TO phonon at Γ": "the highest polar mode's", "LO phonon at Γ": "the highest of several in any direction"}, "caution": "Some of these results are doubtful; see the notes after them.", "values": {"highest phonon at Γ with LO–TO splitting": 331, "TO phonon at Γ": 330, "LO phonon at Γ": 331}, "vCPU_hours": 3.1, "longest_run": "Our DFT code, PBE DFPT Γ-point phonons, permittivity and Born charges with their ground state (20 atoms, 60 k-points, 576-point k-mesh for the field's response in a reduced basis): 12 min on 16 vCPUs (Intel Xeon)", "notes_on_the_results": {"notes": ["In PBE, whose gaps are usually too narrow, the least direct gap is only 1.36 eV, so ε∞, which screens the LO–TO splitting, may be too large."]}}, {"method": "PBE", "program": "our DFT code", "structure_from": "PBE", "calculation": "lattice dynamics at Γ", "caution": "Some of these results are doubtful; see the notes after them.", "values": {"highest phonon at Γ without LO–TO splitting": 330}, "vCPU_hours": 5.5, "longest_run": "Our DFT code, PBE DFPT Γ-point phonons with their ground state (20 atoms, 162 k-points): 11 min on 16 vCPUs (Intel Xeon)"}, {"method": "PBEsol", "program": "our DFT code", "structure_from": "PBEsol", "calculation": "lattice dynamics at Γ", "values": {"highest phonon at Γ without LO–TO splitting": 324}, "vCPU_hours": 10, "longest_run": "Our DFT code, PBEsol DFPT Γ-point phonons with their ground state (20 atoms, 216 k-points): 28 min on 16 vCPUs (Intel Xeon)"}, {"method": "PBEsol", "program": "our DFT code", "structure_from": "PBEsol", "calculation": "the dielectric response", "qualified_as": {"TO phonon at Γ": "the highest polar mode's", "LO phonon at Γ": "the highest of several in any direction"}, "caution": "Some of these results are doubtful; see the notes after them.", "values": {"highest phonon at Γ with LO–TO splitting": 325, "TO phonon at Γ": 324, "LO phonon at Γ": 325}, "vCPU_hours": 12, "longest_run": "Our DFT code, PBEsol DFPT Γ-point phonons, permittivity and Born charges with their ground state (20 atoms, 48 k-points, 256-point k-mesh for the field's response in a reduced basis): 24 min on 16 vCPUs (Intel Xeon)", "notes_on_the_results": {"notes": ["In PBEsol, whose gaps are usually too narrow, the least direct gap is only 1.20 eV, so ε∞, which screens the LO–TO splitting, may be too large."]}}, {"method": "PBEsol, harmonic, on the crystal relaxed again in that", "program": "our DFT code", "relaxed_again_from": "r²SCAN+rVV10", "calculation": "harmonic phonons", "values": {"highest phonon at Γ without LO–TO splitting": 324, "highest phonon at Γ with LO–TO splitting": 324}, "vCPU_hours": 47, "longest_run": "Our DFT code, PBEsol DFPT permittivity and Born charges with their ground state (20 atoms, 216 k-points, 864-point k-mesh for the field's response in a reduced basis): 22 min on 16 vCPUs (Intel Xeon)", "notes_on_the_results": {"notes": ["The crystal was first relaxed again in that method, from 24.73 to 23.62 Å³ per atom. That method has no dispersion forces, so the low modes that move whole layers, chains or molecules are unsure."]}}, {"method": "revPBE", "program": "our DFT code", "structure_from": "revPBE", "calculation": "lattice dynamics at Γ", "caution": "Some of these results are doubtful; see the notes after them.", "values": {"highest phonon at Γ without LO–TO splitting": 343}, "vCPU_hours": 10, "longest_run": "Our DFT code, revPBE DFPT Γ-point phonons with their ground state (20 atoms, 162 k-points): 29 min on 16 vCPUs (Intel Xeon)"}, {"method": "revPBE", "program": "our DFT code", "structure_from": "revPBE", "calculation": "the dielectric response", "qualified_as": {"TO phonon at Γ": "the highest polar mode's", "LO phonon at Γ": "the highest of several in any direction"}, "caution": "Some of these results are doubtful; see the notes after them.", "values": {"highest phonon at Γ with LO–TO splitting": 345, "TO phonon at Γ": 343, "LO phonon at Γ": 345}, "vCPU_hours": 2.8, "longest_run": "Our DFT code, revPBE DFPT Γ-point phonons, permittivity and Born charges with their ground state (20 atoms, 32 k-points, 448-point k-mesh for the field's response in a reduced basis): 11 min on 16 vCPUs (Intel Xeon)", "notes_on_the_results": {"notes": ["In revPBE, whose gaps are usually too narrow, the least direct gap is only 1.48 eV, so ε∞, which screens the LO–TO splitting, may be too large."]}}, {"method": "RPBE", "program": "our DFT code", "structure_from": "RPBE", "calculation": "lattice dynamics at Γ", "caution": "Some of these results are doubtful; see the notes after them.", "values": {"highest phonon at Γ without LO–TO splitting": 343}, "vCPU_hours": 6.3, "longest_run": "Our DFT code, RPBE DFPT Γ-point phonons with their ground state (20 atoms, 162 k-points): 20 min on 16 vCPUs (AMD EPYC)"}, {"method": "RPBE", "program": "our DFT code", "structure_from": "RPBE", "calculation": "the dielectric response", "qualified_as": {"TO phonon at Γ": "the highest polar mode's", "LO phonon at Γ": "the highest of several in any direction"}, "caution": "Some of these results are doubtful; see the notes after them.", "values": {"highest phonon at Γ with LO–TO splitting": 344, "TO phonon at Γ": 343, "LO phonon at Γ": 344}, "vCPU_hours": 3.9, "longest_run": "Our DFT code, RPBE DFPT Γ-point phonons, permittivity and Born charges with their ground state (20 atoms, 32 k-points, 448-point k-mesh for the field's response in a reduced basis): 14 min on 16 vCPUs (Intel Xeon)", "notes_on_the_results": {"notes": ["In RPBE, whose gaps are usually too narrow, the least direct gap is only 1.50 eV, so ε∞, which screens the LO–TO splitting, may be too large.", "No mean frequency of the polar vibrations is given, since the lowest vibration came out imaginary."]}}], "GGAs with dispersion forces": [{"method": "BEEF-vdW", "program": "VASP 6.6.1", "structure_from": "BEEF-vdW", "calculation": "lattice dynamics at Γ", "caution": "Some of these results are doubtful; see the notes after them.", "values": {"highest phonon at Γ without LO–TO splitting": 331}}, {"method": "optB86b-vdW", "program": "VASP 6.6.1", "structure_from": "optB86b-vdW", "calculation": "lattice dynamics at Γ", "values": {"highest phonon at Γ without LO–TO splitting": 322}}, {"method": "optB88-vdW", "program": "VASP 6.6.1", "structure_from": "optB88-vdW", "calculation": "lattice dynamics at Γ", "values": {"highest phonon at Γ without LO–TO splitting": 319}}, {"method": "PBE+D3", "program": "our DFT code", "structure_from": "PBE+D3", "calculation": "the dielectric response", "qualified_as": {"TO phonon at Γ": "the highest polar mode's", "LO phonon at Γ": "the highest of several in any direction"}, "caution": "Some of these results are doubtful; see the notes after them.", "values": {"highest phonon at Γ with LO–TO splitting": 325, "TO phonon at Γ": 325, "LO phonon at Γ": 325}, "vCPU_hours": 11, "longest_run": "Our DFT code, PBE+D3 DFPT Γ-point phonons, permittivity and Born charges with their ground state (20 atoms, 48 k-points, 256-point k-mesh for the field's response in a reduced basis): 23 min on 16 vCPUs (Intel Xeon)", "notes_on_the_results": {"notes": ["In PBE+D3, whose gaps are usually too narrow, the least direct gap is only 1.21 eV, so ε∞, which screens the LO–TO splitting, may be too large."]}}, {"method": "PBE+D3", "program": "our DFT code", "structure_from": "PBE+D3", "calculation": "lattice dynamics at Γ", "values": {"highest phonon at Γ without LO–TO splitting": 325}, "vCPU_hours": 7.3, "longest_run": "Our DFT code, PBE+D3 DFPT Γ-point phonons with their ground state (20 atoms, 216 k-points): 16 min on 16 vCPUs (Intel Xeon)"}, {"method": "rev-vdW-DF2", "program": "VASP 6.6.1", "structure_from": "rev-vdW-DF2", "calculation": "lattice dynamics at Γ", "values": {"highest phonon at Γ without LO–TO splitting": 320}}, {"method": "revPBE+D3", "program": "our DFT code", "structure_from": "revPBE+D3", "calculation": "lattice dynamics at Γ", "values": {"highest phonon at Γ without LO–TO splitting": 327}, "vCPU_hours": 8.6, "longest_run": "Our DFT code, revPBE+D3 DFPT Γ-point phonons with their ground state (20 atoms, 224 k-points): 23 min on 16 vCPUs (Intel Xeon)"}, {"method": "revPBE+D3", "program": "our DFT code", "structure_from": "revPBE+D3", "calculation": "the dielectric response", "qualified_as": {"TO phonon at Γ": "the highest polar mode's", "LO phonon at Γ": "the highest of several in any direction"}, "caution": "Some of these results are doubtful; see the notes after them.", "values": {"highest phonon at Γ with LO–TO splitting": 327, "TO phonon at Γ": 327, "LO phonon at Γ": 327}, "vCPU_hours": 11, "longest_run": "Our DFT code, revPBE+D3 DFPT Γ-point phonons, permittivity and Born charges with their ground state (20 atoms, 48 k-points, 256-point k-mesh for the field's response in a reduced basis): 24 min on 16 vCPUs (Intel Xeon)", "notes_on_the_results": {"notes": ["In revPBE+D3, whose gaps are usually too narrow, the least direct gap is only 1.05 eV, so ε∞, which screens the LO–TO splitting, may be too large."]}}, {"method": "rVV10", "program": "VASP 6.6.1", "structure_from": "rVV10", "calculation": "lattice dynamics at Γ", "values": {"highest phonon at Γ without LO–TO splitting": 312}}, {"method": "vdW-DF-cx", "program": "VASP 6.6.1", "structure_from": "vdW-DF-cx", "calculation": "lattice dynamics at Γ", "values": {"highest phonon at Γ without LO–TO splitting": 322}}, {"method": "vdW-DF2", "program": "VASP 6.6.1", "structure_from": "vdW-DF2", "calculation": "lattice dynamics at Γ", "caution": "Some of these results are doubtful; see the notes after them.", "values": {"highest phonon at Γ without LO–TO splitting": 304}}, {"method": "vdW-DF3-opt2", "program": "VASP 6.6.1", "structure_from": "vdW-DF3-opt2", "calculation": "lattice dynamics at Γ", "values": {"highest phonon at Γ without LO–TO splitting": 319}}], "meta-GGAs": [{"method": "LAK", "program": "VASP 6.6.1", "structure_from": "LAK", "calculation": "lattice dynamics at Γ", "caution": "Some of these results are doubtful; see the notes after them.", "values": {"highest phonon at Γ without LO–TO splitting": 351}}, {"method": "MS2", "program": "VASP 6.6.1", "structure_from": "MS2", "calculation": "lattice dynamics at Γ", "values": {"highest phonon at Γ without LO–TO splitting": 342}}, {"method": "OFR2", "program": "VASP 6.6.1", "structure_from": "OFR2", "calculation": "lattice dynamics at Γ", "values": {"highest phonon at Γ without LO–TO splitting": 335}}, {"method": "r²SCAN", "program": "our DFT code", "structure_from": "r²SCAN", "calculation": "lattice dynamics at Γ", "values": {"highest phonon at Γ without LO–TO splitting": 347}, "vCPU_hours": 5.1, "longest_run": "Our DFT code, r²SCAN DFPT Γ-point phonons with their ground state (20 atoms, 32 k-points): 19 min on 16 vCPUs (Intel Xeon)"}, {"method": "r²SCAN", "program": "our DFT code", "structure_from": "r²SCAN", "calculation": "the dielectric response", "qualified_as": {"TO phonon at Γ": "the highest polar mode's", "LO phonon at Γ": "the highest of several in any direction"}, "values": {"highest phonon at Γ with LO–TO splitting": 350, "TO phonon at Γ": 347, "LO phonon at Γ": 350}, "vCPU_hours": 16, "longest_run": "Our DFT code, r²SCAN DFPT Γ-point phonons, permittivity and Born charges with their ground state (20 atoms, 32 k-points, 192-point k-mesh for the field's response in a reduced basis): 40 min on 16 vCPUs (Intel Xeon)"}, {"method": "r²SCAN+D3", "program": "our DFT code", "structure_from": "r²SCAN+D3", "calculation": "lattice dynamics at Γ", "values": {"highest phonon at Γ without LO–TO splitting": 346}, "vCPU_hours": 1.6, "longest_run": "Our DFT code, r²SCAN+D3 DFPT Γ-point phonons with their ground state (20 atoms, 32 k-points): 5.8 min on 16 vCPUs (Intel Xeon)"}, {"method": "r²SCAN+D3", "program": "our DFT code", "structure_from": "r²SCAN+D3", "calculation": "the dielectric response", "qualified_as": {"TO phonon at Γ": "the highest polar mode's", "LO phonon at Γ": "the highest of several in any direction"}, "values": {"highest phonon at Γ with LO–TO splitting": 347, "TO phonon at Γ": 346, "LO phonon at Γ": 347}, "vCPU_hours": 12, "longest_run": "Our DFT code, r²SCAN+D3 DFPT Γ-point phonons with their ground state (20 atoms, 126 k-points): 32 min on 16 vCPUs (Intel Xeon)"}, {"method": "r²SCAN+D4", "program": "our DFT code", "structure_from": "r²SCAN+D4", "calculation": "lattice dynamics at Γ", "values": {"highest phonon at Γ without LO–TO splitting": 346}, "vCPU_hours": 0.74, "longest_run": "Our DFT code, r²SCAN+D4 finite-difference Γ-point phonons with their ground state (20 atoms, 32 k-points): 2.8 min on 16 vCPUs (Intel Xeon)"}, {"method": "r²SCAN+D4", "program": "our DFT code", "structure_from": "r²SCAN+D4", "calculation": "the dielectric response", "qualified_as": {"TO phonon at Γ": "the highest polar mode's", "LO phonon at Γ": "the highest of several in any direction"}, "values": {"highest phonon at Γ with LO–TO splitting": 348, "TO phonon at Γ": 346, "LO phonon at Γ": 348}, "vCPU_hours": 5.6, "longest_run": "Our DFT code, r²SCAN DFPT permittivity and Born charges with their ground state (20 atoms, 32 k-points, 160-point k-mesh for the field's response in a reduced basis): 18 min on 16 vCPUs (Intel Xeon)"}, {"method": "r²SCAN+rVV10", "program": "our DFT code", "structure_from": "r²SCAN+rVV10", "calculation": "lattice dynamics at Γ", "values": {"highest phonon at Γ without LO–TO splitting": 344}, "vCPU_hours": 1.9, "longest_run": "Our DFT code, r²SCAN+rVV10 finite-difference Γ-point phonons with their ground state (20 atoms, 32 k-points): 7.3 min on 16 vCPUs (Intel Xeon)"}, {"method": "r²SCAN+rVV10", "program": "VASP 6.6.1", "structure_from": "r²SCAN+rVV10", "calculation": "the dielectric response", "qualified_as": {"TO phonon at Γ": "the highest polar mode's", "LO phonon at Γ": "the highest of several in any direction"}, "notes": ["VASP calculated the response to a field from finite fields, and the vibrations at Γ from displacements in r²SCAN+rVV10, for the crystal as our DFT code relaxed it."], "values": {"highest phonon at Γ with LO–TO splitting": 345, "TO phonon at Γ": 344, "LO phonon at Γ": 345}}, {"method": "r²SCAN+rVV10", "program": "our DFT code", "structure_from": "r²SCAN+rVV10", "calculation": "the dielectric response", "qualified_as": {"TO phonon at Γ": "the highest polar mode's", "LO phonon at Γ": "the highest of several in any direction"}, "values": {"highest phonon at Γ with LO–TO splitting": 345, "TO phonon at Γ": 344, "LO phonon at Γ": 345}, "vCPU_hours": 7.4, "longest_run": "Our DFT code, r²SCAN DFPT permittivity and Born charges with their ground state (20 atoms, 32 k-points, 160-point k-mesh for the field's response in a reduced basis): 21 min on 16 vCPUs (Intel Xeon)"}, {"method": "r²SCAN+rVV10, harmonic", "program": "our DFT code", "structure_from": "r²SCAN+rVV10", "calculation": "harmonic phonons", "values": {"highest phonon at Γ without LO–TO splitting": 344, "highest phonon at Γ with LO–TO splitting": 345}, "vCPU_hours": 136, "longest_run": "Our DFT code, r²SCAN+rVV10 single point (160 atoms, 9 k-points): 38 min on 16 vCPUs (Intel Xeon)"}, {"method": "r²SCAN-L", "program": "VASP 6.6.1", "structure_from": "r²SCAN-L", "calculation": "lattice dynamics at Γ", "values": {"highest phonon at Γ without LO–TO splitting": 340}}, {"method": "SCAN", "program": "VASP 6.6.1", "structure_from": "SCAN", "calculation": "lattice dynamics at Γ", "caution": "Some of these results are doubtful; see the notes after them.", "values": {"highest phonon at Γ without LO–TO splitting": 338}}], "hybrid functionals": [{"method": "B3LYP", "program": "our DFT code", "structure_from": "B3LYP", "calculation": "lattice dynamics at Γ", "caution": "Some of these results are doubtful; see the notes after them.", "values": {"highest phonon at Γ without LO–TO splitting": 353}, "vCPU_hours": 16, "longest_run": "Our DFT code, B3LYP DFPT Γ-point phonons with their ground state (20 atoms, 6 k-points): 27 min on 32 vCPUs (Intel Xeon)"}, {"method": "HSE06", "program": "our DFT code", "structure_from": "HSE06", "calculation": "lattice dynamics at Γ", "caution": "Some of these results are doubtful; see the notes after them.", "values": {"highest phonon at Γ without LO–TO splitting": 360}, "vCPU_hours": 13, "longest_run": "Our DFT code, HSE06 DFPT Γ-point phonons with their ground state (20 atoms, 6 k-points): 40 min on 16 vCPUs (AMD EPYC)"}, {"method": "HSE06", "program": "our DFT code", "structure_from": "HSE06", "calculation": "the dielectric response", "qualified_as": {"TO phonon at Γ": "the highest polar mode's", "LO phonon at Γ": "the highest of several in any direction"}, "caution": "Some of these results are doubtful; see the notes after them.", "values": {"highest phonon at Γ with LO–TO splitting": 364, "TO phonon at Γ": 360, "LO phonon at Γ": 364}, "vCPU_hours": 38, "longest_run": "Our DFT code, HSE06 DFPT Γ-point phonons with their ground state (20 atoms, 6 k-points): 40 min on 16 vCPUs (AMD EPYC)", "notes_on_the_results": {"notes": ["The field's k-mesh was a little too coarse. So the response is corrected by two thirds of the change that r²SCAN shows from that mesh to a converged one, since HSE06's electronic permittivity changed by about that share in our tests."]}}, {"method": "HSE06+D3", "program": "our DFT code", "structure_from": "HSE06+D3", "calculation": "lattice dynamics at Γ", "values": {"highest phonon at Γ without LO–TO splitting": 357}, "vCPU_hours": 16, "longest_run": "Our DFT code, HSE06+D3 DFPT Γ-point phonons with their ground state (20 atoms, 12 k-points): 26 min on 32 vCPUs (AMD EPYC)"}, {"method": "HSEsol", "program": "our DFT code", "structure_from": "HSEsol", "calculation": "lattice dynamics at Γ", "values": {"highest phonon at Γ without LO–TO splitting": 357}, "vCPU_hours": 24, "longest_run": "Our DFT code, HSEsol DFPT Γ-point phonons with their ground state (20 atoms, 12 k-points): 39 min on 32 vCPUs (Intel Xeon)"}, {"method": "PBE0", "program": "our DFT code", "structure_from": "PBE0", "calculation": "lattice dynamics at Γ", "caution": "Some of these results are doubtful; see the notes after them.", "values": {"highest phonon at Γ without LO–TO splitting": 363}, "vCPU_hours": 8.8, "longest_run": "Our DFT code, PBE0 DFPT Γ-point phonons with their ground state (20 atoms, 6 k-points): 24 min on 16 vCPUs (AMD EPYC)"}, {"method": "PBE0", "program": "our DFT code", "structure_from": "PBE0", "calculation": "the dielectric response", "qualified_as": {"TO phonon at Γ": "the highest polar mode's", "LO phonon at Γ": "the highest of several in any direction"}, "caution": "Some of these results are doubtful; see the notes after them.", "values": {"highest phonon at Γ with LO–TO splitting": 367, "TO phonon at Γ": 363, "LO phonon at Γ": 367}, "vCPU_hours": 30, "longest_run": "Our DFT code, PBE0 DFPT Γ-point phonons with their ground state (20 atoms, 6 k-points): 24 min on 16 vCPUs (AMD EPYC)", "notes_on_the_results": {"notes": ["The field's k-mesh was a little too coarse. So the response is corrected by two thirds of the change that r²SCAN shows from that mesh to a converged one, since HSE06's electronic permittivity changed by about that share in our tests."]}}, {"method": "r²SCAN0", "program": "our DFT code", "structure_from": "r²SCAN0", "calculation": "lattice dynamics at Γ", "values": {"highest phonon at Γ without LO–TO splitting": 372}, "vCPU_hours": 13, "longest_run": "Our DFT code, r²SCAN0 DFPT Γ-point phonons with their ground state (20 atoms, 6 k-points): 25 min on 16 vCPUs (AMD EPYC)"}, {"method": "r²SCAN0", "program": "our DFT code", "structure_from": "r²SCAN0", "calculation": "the dielectric response", "qualified_as": {"TO phonon at Γ": "the highest polar mode's", "LO phonon at Γ": "the highest of several in any direction"}, "caution": "Some of these results are doubtful; see the notes after them.", "values": {"highest phonon at Γ with LO–TO splitting": 376, "TO phonon at Γ": 372, "LO phonon at Γ": 376}, "vCPU_hours": 43, "longest_run": "Our DFT code, r²SCAN0 DFPT permittivity and Born charges with their ground state (20 atoms, 32 k-points): 35 min on 32 vCPUs (Intel Xeon)", "notes_on_the_results": {"notes": ["The field's k-mesh was a little too coarse. So the response is corrected by two thirds of the change that r²SCAN shows from that mesh to a converged one, since HSE06's electronic permittivity changed by about that share in our tests."]}}, {"method": "r²SCANh", "program": "our DFT code", "structure_from": "r²SCANh", "calculation": "lattice dynamics at Γ", "values": {"highest phonon at Γ without LO–TO splitting": 357}, "vCPU_hours": 12, "longest_run": "Our DFT code, r²SCAN DFPT Γ-point phonons with their ground state (20 atoms, 32 k-points): 24 min on 16 vCPUs (Intel Xeon)"}]}, "without_a_value": [{"methods": ["the dielectric response, on HSE06+D3 in our DFT code"], "why": "It ran, and gave no value of this that we count. Its report says: This tool's values are printed only as calculated, and are too unsure to count as results. The response to a field didn't converge with the k-points of our usual mesh, and a run on a finer one gave no result. "}, {"methods": ["the dielectric response, on HSEsol in our DFT code"], "why": "It ran, and gave no value of this that we count. Its report says: This tool's values are printed only as calculated, and are too unsure to count as results. The response to a field didn't converge with the k-points of our usual mesh, and a run on a finer one gave no result. "}, {"methods": ["the dielectric response, on B3LYP in our DFT code", "the dielectric response, on r²SCANh in our DFT code"], "why": "It ran, and gave no value of this that we count. Its report says: This tool's values are printed only as calculated, and are too unsure to count as results. The response to a field didn't converge with the k-points of our usual mesh, nor with those of a finer one."}], "notes_on_the_results": {"notes_on_several_methods": [{"methods": ["LDA in our DFT code, on the structure from LDA", "PBEsol in our DFT code, on the structure from PBEsol", "PBE+D3 in our DFT code, on the structure from PBE+D3", "revPBE+D3 in our DFT code, on the structure from revPBE+D3"], "note": "The k-mesh may be coarse for the vibrations. It wasn't refined further, since a small error in their forces would change the static permittivity by under 4%."}, {"methods": ["AM05", "BLYP in our DFT code, on the structure from BLYP", "PBE", "revPBE in our DFT code, on the structure from revPBE", "RPBE", "BEEF-vdW", "vdW-DF2", "LAK", "SCAN", "B3LYP", "HSE06", "PBE0", "r²SCAN0 in our DFT code, on the structure from r²SCAN0"], "note": "The lowest frequency is too near zero to tell whether the crystal would distort, since for such a vibration a real one under 20 cm⁻¹ can't be told from an imaginary one."}, {"methods": ["BLYP", "revPBE", "RPBE"], "note": "Its relaxation moved far from the starting structure, so its bonding may differ from the real crystal's."}, {"methods": ["BLYP", "revPBE", "RPBE", "B3LYP"], "note": "Its layers, chains or molecules are all but unbound in this functional, so its volume probably depends on where the relaxation stopped."}]}}